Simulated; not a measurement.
{"material": "ZrSi₂ on AlGaAs₂(110)", "family": "semiconductors under one contact", "design": {"semiconductor": "AlGaAs2", "face": "(110)", "contact": "ZrSi2"}, "name": "ZrSi₂ on AlGaAs₂(110)", "semiconductor": "AlGaAs2", "semiconductor_face": "(110)", "contact": "ZrSi2", "contact_structure": "C49", "contact_space_group": "Cmcm", "spin": "none, so any magnetic order is left out", "terminating_element": null, "segregated_element": null, "method": "Periodic cells of alternating semiconductor and contact, each with two interfaces and its own orientation of the contact, which takes the strain. The learned potential PET-MAD chose each cell's endings and arrangement. Our DFT code then relaxed all but the semiconductor's middle in r²SCAN (PAW, 480 eV). A barrier joins r²SCAN's Fermi level to the bulk's HSE06 band edges through the electrostatic potential in that middle, with spin–orbit coupling in the valence edge. It and the interface energy are means of the cell's two interfaces. The interface energy is against the bulk semiconductor and the strained contact, whose strain energy is the learned potential's, at the chemical potentials given, which are in the middle of any range that is left free, and against the pure element for any added atoms. That with no reservoir has each cell at the potentials that favour it least, of those that the two crystals allow with the difference between the two mixed elements held as given. A relaxation has settled once its forces are under 0.12 eV/Å and the next step promises under 0.03 eV, or once they are under 0.35 eV/Å and two steps have gained under 0.03 eV.", "check_against_measurements": {"summary": "The calculated electron barriers were compared with 84 published values, for cleanly laid metals and a few silicides on 16 semiconductors, and their difference between two semiconductors under one contact was 0.42 eV off (root mean square), or 0.38 eV without two partly finished cases. Diamond, SiC, GaN and ZnO were then set aside, as their barriers had been 0.6 to 1.2 eV off in separate checks of changing the contact, and on the other eleven it was 0.30 eV off, against 0.58 eV for predicting none, with barriers that were 0.16 eV too low on average, and nearly 0.4 eV on ZnS, ZnTe and CdTe. The difference between two contacts on one III–V crystal was worse than predicting none, and so was that between two nitrides or other such compounds on Si or Ge. On Ge, counting a later comparison, six of the seven contacts that were calculated under 0.35 eV measure 0.49 to 0.60. The ordered alloys, InAs, GaSb, AlSb, AlP, BP, BAs, BeTe, CdSe, the polar faces of CdS, compound contacts on any of these but Si and Ge, hole barriers, interface energies and the effect of changing the face are unchecked.", "properties": {"electron barrier": {"bar": "missed, with an error in a change of 0.42 eV, against a bar of 0.40 and 1.50 for predicting no change, once two partly finished cases are counted", "least_change_taken_as_resolved": "0.45 eV"}}, "failed": {"a barrier's change between two contacts on one III–V crystal": "an error in a change of 0.22 eV, against a bar of 0.40 and 0.17 for predicting no change", "a barrier's change between two nitrides or other such compounds on Si or Ge": "an error in a change of 0.36 eV, against a bar of 0.40 and 0.26 for predicting no change"}}, "notes": ["arsenic's chemical potential is against its layers as r²SCAN relaxed them, which lie much further apart than in grey arsenic", "every interface is clean and at 0 K; the search lets the outer 3 to 4 Å of each crystal mix, which for a reactive metal can take up most or all of the contact, as that may be only 11 Å thick", "the search is short and can miss the lowest arrangement, and the barriers have no image lowering or band bending", "the k-mesh is shifted to leave out the zone's centre, so states at a band's very edge aren't sampled; a negative barrier means that the Fermi level lies in the band, and its size is rough", "VASP supplied the band edges' small steps from the k-mesh to the true extrema, and the spin–orbit shift", "the two mixed elements' chemical potentials differ as the energies of formation of AlAs and GaAs do, or as nearly as the contact allows", "AlGaAs₂ is an ordered crystal, which stands for the alloy with equal parts", "a parent compound's calculated gap is 0.2 to 0.4 eV too narrow, so this crystal's is probably narrower than the real alloy's"], "electron_barrier_eV": 0.81, "hole_barrier_eV": 0.93, "hse06_band_gap_eV": 1.74, "interface_energy_J_per_m2": 0.82, "interface_energy_with_no_reservoir_J_per_m2": 1.49, "values_are": "means over the cells", "cells_without_a_result": 0, "barrier_standard_error_eV": 0.13, "barrier_standard_error_is": "from these cells' scatter", "chemical_potentials_against_the_elements_eV": {"Al": -0.79, "Ga": -0.45, "As": -0.45, "Zr": -0.99, "Si": -0.5}, "cells": [{"contact_face": "(021)", "contact_strains_percent": [2.5, -3.1], "area_angstrom2": 91.0, "formula": "Al25As56Ga28Si39Zr25", "electron_barrier_eV": 0.68, "hole_barrier_eV": 1.06, "interface_energy_J_per_m2": 0.8, "rough_electron_barriers_at_the_semiconductors_upper_and_lower_faces_from_the_field_in_its_middle_eV": [0.78, 0.58], "k_mesh": [4, 4, 1], "largest_force_eV_per_angstrom": 0.05, "relaxation_settled": true, "thickest_mixed_layer_angstrom": 1.4, "contact_atoms": 64, "contact_atoms_over_3.6_angstrom_from_the_semiconductors": 35, "structure_from_the_learned_potential": {"lattice_angstrom": [[8.029, 5.667, 0.0], [-8.029, 5.667, 0.0], [0.298, -1.242, 39.253]], "species": ["Si", "Si", "Si", "Si", "Si", "Si", "Si", "Si", "Si", "Zr", "Zr", "Zr", "Zr", "Zr", "Zr", "Si", "Si", "As", "Si", "Ga", "Zr", "As", "Ga", "As", "As", "As", "Ga", "Ga", "Al", "As", "Al", "As", "Al", "As", "Al", "As", "As", "As", "As", "As", "Ga", "Ga", "Ga", "Ga", "Al", "Al", "Al", "Al", "As", "As", "As", "As", "Ga", "As", "Ga", "As", "Ga", "As", "Ga", "As", "Al", "Al", "Al", "Al", "As", "As", "As", "As", "Ga", "As", "Ga", "As", "Ga", "As", "Ga", "As", "Al", "Al", "Al", "Al", "As", "As", "As", "As", "Ga", "As", "Ga", "As", "Ga", "As", "Ga", "As", "Al", "Al", "Al", "Al", "As", "As", "As", "As", "Ga", "As", "Ga", "As", "Ga", "As", "Ga", "As", "As", "As", "As", "As", "Al", "Al", "Al", "Al", "Ga", "Ga", "Ga", "As", "As", "Al", "As", "As", "As", "As", "Ga", "As", "Zr", "Zr", "Zr", "Zr", "Zr", "Zr", "Si", "Si", "Si", "Si", "Si", "Si", "Si", "Si", "Si", "Si", "Si", "Si", "Zr", "Zr", "Zr", "Zr", "Zr", "Zr", "Si", "Si", "Si", "Si", "Si", "Si", "Si", "Si", "Si", "Si", "Si", "Si", "Zr", "Zr", "Zr", "Zr", "Zr", "Zr", "Si", "Si", "Si"], "cartesian_positions_angstrom": [[-5.457, 6.481, -18.8], [2.532, 4.568, -18.777], [2.598, 8.308, -18.792], [4.743, 4.575, -17.883], [-3.39, 6.52, -17.674], [-3.344, 2.654, -17.663], [0.021, 10.246, -17.662], [-0.094, 2.774, -17.484], [0.036, 6.487, -17.484], [-5.267, 4.557, -16.938], [2.779, 6.414, -16.848], [2.683, 2.692, -16.808], [-1.756, 8.389, -16.578], [6.23, 6.364, -16.525], [-1.958, 4.661, -16.382], [0.855, 4.631, -16.115], [0.968, 8.362, -16.033], [-7.076, 6.138, -15.778], [4.394, 4.344, -15.571], [-0.427, 9.986, -14.594], [0.154, 2.69, -14.522], [-2.421, 2.253, -14.305], [-4.053, 5.347, -14.334], [-2.008, 6.921, -14.21], [-5.378, 7.515, -14.109], [1.857, 7.107, -14.072], [4.064, 6.024, -13.908], [-0.028, 5.579, -13.91], [-2.005, 8.36, -12.125], [-0.044, 9.835, -12.138], [2.016, 8.543, -12.044], [4.158, 4.37, -12.024], [2.193, 2.924, -11.977], [-4.062, 4.323, -12.034], [-2.093, 2.899, -11.967], [0.043, 4.131, -11.947], [2.027, 7.081, -10.062], [-6.01, 7.088, -10.055], [-2.032, 7.058, -10.051], [6.022, 7.091, -10.035], [-0.012, 11.342, -10.121], [-4.04, 5.648, -10.008], [4.045, 5.669, -9.965], [0.01, 5.701, -9.962], [-1.991, 8.491, -8.035], [1.997, 8.49, -8.031], [2.006, 2.816, -8.024], [-2.006, 2.833, -8.016], [0.003, 9.924, -8.086], [-4.022, 4.225, -8.023], [0.005, 4.23, -8.016], [4.019, 4.215, -8.012], [-4.015, 5.667, -6.022], [2.007, 7.089, -6.022], [8.029, 5.667, -6.022], [-2.007, 7.089, -6.022], [0.0, 5.667, -6.022], [-2.007, 1.422, -6.022], [4.015, 5.667, -6.022], [2.007, 1.422, -6.022], [2.007, 8.5, -4.015], [-2.007, 8.5, -4.015], [-2.007, 2.833, -4.015], [2.007, 2.833, -4.015], [-4.015, 4.245, -4.015], [0.0, 9.911, -4.015], [0.0, 4.245, -4.015], [4.015, 4.245, -4.015], [-4.015, 5.667, -2.007], [2.007, 7.089, -2.007], [8.029, 5.667, -2.007], [-2.007, 7.089, -2.007], [0.0, 5.667, -2.007], [-2.007, 1.422, -2.007], [4.015, 5.667, -2.007], [2.007, 1.422, -2.007], [2.007, 8.5, 0.0], [-2.007, 8.5, 0.0], [-2.007, 2.833, 0.0], [2.007, 2.833, 0.0], [-4.015, 4.245, 0.0], [0.0, 9.911, 0.0], [0.0, 4.245, 0.0], [4.015, 4.245, 0.0], [-4.015, 5.667, 2.007], [2.007, 7.089, 2.007], [8.029, 5.667, 2.007], [-2.007, 7.089, 2.007], [0.0, 5.667, 2.007], [-2.007, 1.422, 2.007], [4.015, 5.667, 2.007], [2.007, 1.422, 2.007], [2.007, 8.5, 4.015], [-2.007, 8.5, 4.015], [-2.007, 2.833, 4.015], [2.007, 2.833, 4.015], [-4.015, 4.245, 4.015], [0.0, 9.911, 4.015], [0.0, 4.245, 4.015], [4.015, 4.245, 4.015], [-4.015, 5.667, 6.022], [2.007, 7.089, 6.022], [8.029, 5.667, 6.022], [-2.007, 7.089, 6.022], [0.0, 5.667, 6.022], [-2.007, 1.422, 6.022], [4.015, 5.667, 6.022], [2.007, 1.422, 6.022], [0.027, 9.833, 7.977], [-4.039, 4.218, 8.002], [4.012, 4.266, 8.036], [-0.022, 4.272, 8.038], [2.015, 2.916, 7.963], [-2.05, 2.845, 8.015], [-2.02, 8.482, 8.06], [2.027, 8.4, 8.153], [-0.024, 0.365, 9.523], [-3.97, 5.818, 9.795], [0.051, 5.774, 9.978], [5.825, 7.076, 9.955], [-5.933, 7.252, 9.974], [3.974, 5.435, 10.206], [-1.957, 7.207, 10.246], [2.083, 7.146, 10.451], [-0.029, 3.528, 11.535], [0.014, 10.494, 11.612], [3.532, 3.392, 11.844], [-4.499, 5.097, 12.084], [-1.829, 8.867, 12.64], [-1.842, 5.31, 12.644], [6.274, 7.152, 12.649], [1.578, 1.442, 12.788], [1.708, 5.286, 12.795], [1.735, 8.933, 12.905], [-3.752, 7.14, 13.564], [4.415, 5.217, 13.584], [-3.587, 3.331, 13.617], [-0.214, 7.079, 13.74], [-0.374, 3.416, 13.92], [-0.438, 10.862, 13.955], [1.868, 3.366, 14.751], [1.872, 7.067, 14.809], [-6.237, 5.212, 14.83], [-2.894, 9.025, 15.171], [-2.885, 5.211, 15.189], [5.162, 7.062, 15.205], [-0.194, 8.942, 15.868], [-0.187, 1.467, 15.88], [-0.195, 5.254, 15.879], [3.283, 8.991, 16.144], [3.293, 5.21, 16.17], [-4.772, 7.115, 16.144], [-2.062, 3.349, 16.852], [5.99, 5.219, 16.835], [-2.078, 7.104, 16.849], [1.263, 3.344, 17.156], [-6.799, 5.222, 17.177], [1.276, 7.09, 17.172], [3.433, 3.324, 18.134], [-4.603, 5.228, 18.113], [3.452, 7.107, 18.124], [-1.278, 8.991, 18.453], [-1.295, 5.231, 18.46], [-1.284, 1.47, 18.48], [1.425, 8.99, 19.118], [1.389, 5.205, 19.162], [1.378, 1.45, 19.18], [-3.154, 3.343, 19.443], [4.903, 5.234, 19.419], [-3.149, 7.09, 19.439], [-0.522, 3.324, 20.189], [-0.471, 10.874, 20.109], [-0.463, 7.101, 20.061]]}, "structure_relaxed_in_r2scan": {"lattice_angstrom": [[8.029, 5.667, 0.0], [-8.029, 5.667, 0.0], [0.321, -1.225, 39.264]], "species": ["Si", "Si", "Si", "Si", "Si", "Si", "Si", "Si", "Si", "Zr", "Zr", "Zr", "Zr", "Zr", "Zr", "Si", "Si", "As", "Si", "Ga", "Zr", "As", "Ga", "As", "As", "As", "Ga", "Ga", "Al", "As", "Al", "As", "Al", "As", "Al", "As", "As", "As", "As", "As", "Ga", "Ga", "Ga", "Ga", "Al", "Al", "Al", "Al", "As", "As", "As", "As", "Ga", "As", "Ga", "As", "Ga", "As", "Ga", "As", "Al", "Al", "Al", "Al", "As", "As", "As", "As", "Ga", "As", "Ga", "As", "Ga", "As", "Ga", "As", "Al", "Al", "Al", "Al", "As", "As", "As", "As", "Ga", "As", "Ga", "As", "Ga", "As", "Ga", "As", "Al", "Al", "Al", "Al", "As", "As", "As", "As", "Ga", "As", "Ga", "As", "Ga", "As", "Ga", "As", "As", "As", "As", "As", "Al", "Al", "Al", "Al", "Ga", "Ga", "Ga", "As", "As", "Al", "As", "As", "As", "As", "Ga", "As", "Zr", "Zr", "Zr", "Zr", "Zr", "Zr", "Si", "Si", "Si", "Si", "Si", "Si", "Si", "Si", "Si", "Si", "Si", "Si", "Zr", "Zr", "Zr", "Zr", "Zr", "Zr", "Si", "Si", "Si", "Si", "Si", "Si", "Si", "Si", "Si", "Si", "Si", "Si", "Zr", "Zr", "Zr", "Zr", "Zr", "Zr", "Si", "Si", "Si"], "cartesian_positions_angstrom": [[-5.471, 6.452, -18.808], [2.485, 4.544, -18.777], [2.579, 8.307, -18.826], [4.699, 4.562, -17.878], [-3.426, 6.499, -17.656], [-3.392, 2.642, -17.665], [-0.012, 10.196, -17.674], [-0.109, 2.73, -17.522], [0.016, 6.494, -17.465], [-5.315, 4.538, -16.954], [2.751, 6.421, -16.91], [2.667, 2.672, -16.822], [-1.788, 8.377, -16.59], [6.209, 6.354, -16.58], [-1.948, 4.603, -16.44], [0.845, 4.596, -16.134], [0.959, 8.369, -16.024], [-7.131, 6.179, -15.902], [4.342, 4.36, -15.588], [-0.439, 10.022, -14.637], [0.192, 2.658, -14.511], [-2.421, 2.238, -14.34], [-4.093, 5.334, -14.357], [-2.034, 6.891, -14.197], [-5.393, 7.477, -14.05], [1.854, 7.096, -14.043], [4.05, 6.01, -13.926], [-0.024, 5.574, -13.928], [-1.996, 8.372, -12.137], [-0.035, 9.867, -12.158], [2.005, 8.539, -12.033], [4.182, 4.398, -11.987], [2.245, 2.918, -11.953], [-4.061, 4.317, -12.035], [-2.094, 2.893, -12.004], [0.061, 4.112, -11.964], [2.033, 7.078, -10.048], [-6.005, 7.092, -10.027], [-2.019, 7.058, -10.058], [6.046, 7.12, -10.033], [-0.007, 11.346, -10.134], [-4.032, 5.653, -10.013], [4.072, 5.694, -9.949], [0.019, 5.694, -9.98], [-1.981, 8.495, -8.046], [1.998, 8.499, -8.036], [2.012, 2.828, -8.02], [-1.996, 2.848, -8.018], [0.007, 9.939, -8.082], [-4.017, 4.236, -8.017], [0.012, 4.245, -8.014], [4.029, 4.228, -8.003], [-4.015, 5.667, -6.022], [2.007, 7.089, -6.022], [8.029, 5.667, -6.022], [-2.007, 7.089, -6.022], [0.0, 5.667, -6.022], [-2.007, 1.422, -6.022], [4.015, 5.667, -6.022], [2.007, 1.422, -6.022], [2.007, 8.5, -4.015], [-2.007, 8.5, -4.015], [-2.007, 2.833, -4.015], [2.007, 2.833, -4.015], [-4.015, 4.245, -4.015], [0.0, 9.911, -4.015], [0.0, 4.245, -4.015], [4.015, 4.245, -4.015], [-4.015, 5.667, -2.007], [2.007, 7.089, -2.007], [8.029, 5.667, -2.007], [-2.007, 7.089, -2.007], [0.0, 5.667, -2.007], [-2.007, 1.422, -2.007], [4.015, 5.667, -2.007], [2.007, 1.422, -2.007], [2.007, 8.5, 0.0], [-2.007, 8.5, 0.0], [-2.007, 2.833, 0.0], [2.007, 2.833, 0.0], [-4.015, 4.245, 0.0], [0.0, 9.911, 0.0], [0.0, 4.245, 0.0], [4.015, 4.245, 0.0], [-4.015, 5.667, 2.007], [2.007, 7.089, 2.007], [8.029, 5.667, 2.007], [-2.007, 7.089, 2.007], [0.0, 5.667, 2.007], [-2.007, 1.422, 2.007], [4.015, 5.667, 2.007], [2.007, 1.422, 2.007], [2.007, 8.5, 4.015], [-2.007, 8.5, 4.015], [-2.007, 2.833, 4.015], [2.007, 2.833, 4.015], [-4.015, 4.245, 4.015], [0.0, 9.911, 4.015], [0.0, 4.245, 4.015], [4.015, 4.245, 4.015], [-4.015, 5.667, 6.022], [2.007, 7.089, 6.022], [8.029, 5.667, 6.022], [-2.007, 7.089, 6.022], [0.0, 5.667, 6.022], [-2.007, 1.422, 6.022], [4.015, 5.667, 6.022], [2.007, 1.422, 6.022], [0.022, 9.81, 7.944], [-4.031, 4.223, 7.998], [4.014, 4.249, 8.005], [-0.027, 4.289, 8.045], [2.004, 2.921, 7.961], [-2.046, 2.842, 8.033], [-2.02, 8.47, 8.075], [2.029, 8.401, 8.159], [-0.04, 0.349, 9.486], [-3.965, 5.85, 9.779], [0.047, 5.779, 10.032], [5.804, 7.042, 9.945], [-5.962, 7.243, 9.96], [3.916, 5.432, 10.169], [-1.953, 7.236, 10.276], [2.07, 7.185, 10.434], [0.005, 3.475, 11.532], [0.001, 10.588, 11.649], [3.572, 3.416, 11.838], [-4.48, 5.105, 12.067], [-1.802, 8.906, 12.676], [-1.82, 5.246, 12.691], [6.271, 7.145, 12.66], [1.608, 1.442, 12.811], [1.72, 5.26, 12.798], [1.722, 8.975, 12.914], [-3.712, 7.132, 13.529], [4.407, 5.21, 13.601], [-3.602, 3.303, 13.614], [-0.186, 7.078, 13.71], [-0.337, 3.375, 13.926], [-0.44, 10.901, 14.004], [1.889, 3.346, 14.77], [1.876, 7.081, 14.803], [-6.22, 5.233, 14.842], [-2.892, 9.003, 15.175], [-2.884, 5.22, 15.187], [5.146, 7.081, 15.203], [-0.177, 8.959, 15.859], [-0.185, 1.462, 15.916], [-0.179, 5.241, 15.871], [3.278, 8.997, 16.16], [3.294, 5.216, 16.178], [-4.76, 7.114, 16.144], [-2.056, 3.35, 16.862], [5.991, 5.201, 16.85], [-2.062, 7.101, 16.842], [1.271, 3.339, 17.158], [-6.791, 5.223, 17.183], [1.306, 7.093, 17.16], [3.434, 3.326, 18.142], [-4.593, 5.226, 18.115], [3.482, 7.109, 18.112], [-1.282, 8.997, 18.441], [-1.297, 5.233, 18.469], [-1.291, 1.454, 18.488], [1.429, 8.994, 19.107], [1.407, 5.206, 19.16], [1.396, 1.446, 19.169], [-3.151, 3.345, 19.464], [4.899, 5.225, 19.422], [-3.146, 7.095, 19.442], [-0.501, 3.336, 20.169], [-0.461, 10.868, 20.1], [-0.456, 7.082, 20.08]]}}, {"contact_face": "(110)", "contact_strains_percent": [4.9, 3.0], "area_angstrom2": 91.0, "formula": "Al28As59Ga30Si36Zr26", "electron_barrier_eV": 0.94, "hole_barrier_eV": 0.8, "interface_energy_J_per_m2": 0.84, "k_mesh": [4, 2, 1], "largest_force_eV_per_angstrom": 0.083, "relaxation_settled": true, "thickest_mixed_layer_angstrom": 1.2, "contact_atoms": 62, "contact_atoms_over_3.6_angstrom_from_the_semiconductors": 31, "structure_from_the_learned_potential": {"lattice_angstrom": [[8.029, 0.0, 0.0], [0.0, 11.333, 0.0], [-4.03, 5.606, 41.693]], "species": ["Si", "Si", "Si", "Si", "Si", "Si", "Si", "Si", "Si", "Si", "Si", "Si", "Zr", "Zr", "Zr", "Zr", "Zr", "Zr", "Ga", "Ga", "As", "As", "Ga", "Zr", "As", "Ga", "Al", "As", "As", "Al", "As", "Al", "Al", "As", "As", "Ga", "As", "As", "Ga", "As", "Ga", "Ga", "Al", "Al", "Al", "Al", "As", "As", "As", "As", "Ga", "As", "Ga", "As", "Ga", "As", "Ga", "As", "Al", "Al", "Al", "Al", "As", "As", "As", "As", "Ga", "As", "Ga", "As", "Ga", "As", "Ga", "As", "Al", "Al", "Al", "Al", "As", "As", "As", "As", "Ga", "As", "Ga", "As", "Ga", "As", "Ga", "As", "Al", "Al", "Al", "Al", "As", "As", "As", "As", "Ga", "As", "Ga", "As", "Ga", "As", "Ga", "As", "As", "As", "As", "As", "Al", "Al", "Al", "Al", "Ga", "Ga", "Ga", "As", "As", "As", "As", "Ga", "As", "Al", "Al", "Al", "Al", "As", "As", "As", "Zr", "As", "Ga", "As", "As", "As", "Ga", "Zr", "Zr", "Zr", "Zr", "Zr", "Zr", "Si", "Si", "Si", "Si", "Si", "Si", "Si", "Si", "Si", "Si", "Si", "Si", "Zr", "Zr", "Zr", "Zr", "Zr", "Zr", "Si", "Si", "Si", "Si", "Si", "Si", "Si", "Si", "Si", "Si", "Si", "Si", "Zr", "Zr", "Zr", "Zr", "Zr", "Zr"], "cartesian_positions_angstrom": [[4.053, 1.328, -18.43], [4.045, 8.917, -18.407], [4.035, 5.101, -18.385], [1.022, 7.013, -17.727], [1.0, 3.242, -17.729], [0.974, 10.76, -17.675], [7.538, 5.157, -17.382], [7.526, 8.916, -17.341], [7.534, 1.318, -17.339], [4.437, 3.203, -16.788], [4.467, 10.759, -16.697], [4.436, 7.054, -16.67], [2.297, 1.297, -16.289], [2.291, 8.86, -16.215], [2.276, 5.124, -16.139], [7.106, 3.251, -15.55], [7.175, 7.081, -15.499], [7.198, 10.778, -15.342], [5.049, 5.316, -14.964], [5.021, 8.868, -14.98], [1.425, 2.952, -14.291], [1.713, 7.072, -14.189], [3.887, 11.385, -14.197], [4.039, 2.979, -14.161], [6.136, 1.376, -13.792], [7.965, 5.314, -13.671], [6.13, 8.445, -12.489], [8.04, 10.002, -12.463], [4.006, 9.818, -12.199], [1.916, 8.48, -12.161], [4.176, 4.319, -11.931], [2.053, 2.984, -11.827], [6.123, 2.761, -11.758], [0.023, 4.254, -11.559], [6.021, 7.243, -10.184], [8.024, 11.199, -10.234], [2.013, 1.308, -10.082], [1.998, 7.162, -10.056], [4.016, 11.212, -10.096], [6.03, 1.267, -9.912], [4.049, 5.803, -9.966], [7.981, 5.847, -9.794], [2.01, 2.793, -8.067], [6.032, 8.52, -8.058], [2.01, 8.515, -8.017], [6.018, 2.817, -8.009], [0.013, 9.913, -8.086], [4.014, 4.248, -8.05], [4.014, 9.895, -8.02], [-0.001, 4.232, -7.972], [8.029, 0.0, -6.022], [6.022, 7.089, -6.022], [8.029, 5.667, -6.022], [6.022, 1.422, -6.022], [4.015, 0.0, -6.022], [2.007, 7.089, -6.022], [4.015, 5.667, -6.022], [2.007, 1.422, -6.022], [6.022, 8.5, -4.015], [6.022, 2.833, -4.015], [2.007, 8.5, -4.015], [2.007, 2.833, -4.015], [8.029, 9.911, -4.015], [8.029, 4.245, -4.015], [4.015, 9.911, -4.015], [4.015, 4.245, -4.015], [8.029, 0.0, -2.007], [6.022, 7.089, -2.007], [8.029, 5.667, -2.007], [6.022, 1.422, -2.007], [4.015, 0.0, -2.007], [2.007, 7.089, -2.007], [4.015, 5.667, -2.007], [2.007, 1.422, -2.007], [6.022, 8.5, 0.0], [6.022, 2.833, 0.0], [2.007, 8.5, 0.0], [2.007, 2.833, 0.0], [8.029, 9.911, 0.0], [8.029, 4.245, 0.0], [4.015, 9.911, 0.0], [4.015, 4.245, 0.0], [8.029, 0.0, 2.007], [6.022, 7.089, 2.007], [8.029, 5.667, 2.007], [6.022, 1.422, 2.007], [4.015, 0.0, 2.007], [2.007, 7.089, 2.007], [4.015, 5.667, 2.007], [2.007, 1.422, 2.007], [6.022, 8.5, 4.015], [6.022, 2.833, 4.015], [2.007, 8.5, 4.015], [2.007, 2.833, 4.015], [8.029, 9.911, 4.015], [8.029, 4.245, 4.015], [4.015, 9.911, 4.015], [4.015, 4.245, 4.015], [8.029, 0.0, 6.022], [6.022, 7.089, 6.022], [8.029, 5.667, 6.022], [6.022, 1.422, 6.022], [4.015, 0.0, 6.022], [2.007, 7.089, 6.022], [4.015, 5.667, 6.022], [2.007, 1.422, 6.022], [8.017, 9.907, 7.994], [4.034, 4.224, 8.036], [4.001, 9.914, 8.068], [8.025, 4.265, 8.094], [2.001, 2.877, 7.97], [2.002, 8.488, 8.025], [6.008, 8.494, 8.031], [6.038, 2.829, 8.04], [0.012, 11.451, 9.89], [4.001, 5.596, 10.075], [3.974, 11.371, 10.068], [2.008, 1.511, 9.972], [2.029, 7.005, 9.992], [6.036, 6.983, 10.014], [5.987, 1.453, 10.101], [0.016, 5.575, 10.236], [0.137, 9.787, 11.659], [1.922, 3.004, 11.917], [5.997, 8.431, 11.924], [2.149, 8.338, 12.004], [5.936, 2.949, 12.086], [4.086, 10.014, 12.139], [3.941, 4.417, 12.281], [7.934, 4.333, 12.41], [6.569, 10.712, 13.69], [2.074, 1.405, 13.721], [1.26, 10.433, 13.809], [1.234, 7.088, 13.878], [5.75, 1.728, 14.329], [5.715, 8.357, 14.424], [5.73, 5.059, 14.92], [3.76, 10.83, 15.014], [3.62, 3.182, 15.088], [3.565, 6.871, 15.105], [0.429, 5.14, 15.714], [0.397, 1.218, 15.829], [0.436, 8.824, 15.845], [6.424, 3.134, 16.325], [6.422, 6.96, 16.385], [6.328, 10.717, 16.421], [3.24, 8.836, 16.932], [3.18, 5.051, 16.98], [3.276, 1.305, 17.008], [1.691, 3.166, 17.25], [1.784, 10.741, 17.282], [1.724, 6.94, 17.342], [6.729, 8.87, 18.044], [6.729, 1.246, 18.041], [6.784, 5.049, 18.068], [4.552, 10.713, 18.544], [4.59, 3.191, 18.515], [4.584, 6.94, 18.516], [1.312, 1.288, 19.269], [1.325, 5.038, 19.282], [1.32, 8.844, 19.276], [7.198, 10.723, 19.81], [7.194, 3.173, 19.788], [7.197, 6.933, 19.791], [4.131, 1.291, 20.478], [4.141, 5.058, 20.476], [4.126, 8.825, 20.48], [2.63, 10.733, 20.819], [2.641, 3.169, 20.812], [2.636, 6.94, 20.81], [7.604, 1.284, 21.511], [7.604, 5.052, 21.516], [7.604, 8.844, 21.517], [5.443, 10.728, 22.009], [5.456, 3.174, 22.014], [5.45, 6.935, 22.018], [2.178, 1.298, 22.761], [2.199, 5.057, 22.769], [2.196, 8.83, 22.755]]}, "structure_relaxed_in_r2scan": {"lattice_angstrom": [[8.029, 0.0, 0.0], [0.0, 11.333, 0.0], [-4.013, 5.595, 41.74]], "species": ["Si", "Si", "Si", "Si", "Si", "Si", "Si", "Si", "Si", "Si", "Si", "Si", "Zr", "Zr", "Zr", "Zr", "Zr", "Zr", "Ga", "Ga", "As", "As", "Ga", "Zr", "As", "Ga", "Al", "As", "As", "Al", "As", "Al", "Al", "As", "As", "Ga", "As", "As", "Ga", "As", "Ga", "Ga", "Al", "Al", "Al", "Al", "As", "As", "As", "As", "Ga", "As", "Ga", "As", "Ga", "As", "Ga", "As", "Al", "Al", "Al", "Al", "As", "As", "As", "As", "Ga", "As", "Ga", "As", "Ga", "As", "Ga", "As", "Al", "Al", "Al", "Al", "As", "As", "As", "As", "Ga", "As", "Ga", "As", "Ga", "As", "Ga", "As", "Al", "Al", "Al", "Al", "As", "As", "As", "As", "Ga", "As", "Ga", "As", "Ga", "As", "Ga", "As", "As", "As", "As", "As", "Al", "Al", "Al", "Al", "Ga", "Ga", "Ga", "As", "As", "As", "As", "Ga", "As", "Al", "Al", "Al", "Al", "As", "As", "As", "Zr", "As", "Ga", "As", "As", "As", "Ga", "Zr", "Zr", "Zr", "Zr", "Zr", "Zr", "Si", "Si", "Si", "Si", "Si", "Si", "Si", "Si", "Si", "Si", "Si", "Si", "Zr", "Zr", "Zr", "Zr", "Zr", "Zr", "Si", "Si", "Si", "Si", "Si", "Si", "Si", "Si", "Si", "Si", "Si", "Si", "Zr", "Zr", "Zr", "Zr", "Zr", "Zr"], "cartesian_positions_angstrom": [[4.069, 1.361, -18.435], [4.054, 8.914, -18.397], [4.053, 5.114, -18.373], [1.007, 7.006, -17.742], [0.98, 3.261, -17.736], [0.979, 10.778, -17.684], [7.511, 5.168, -17.368], [7.566, 8.925, -17.371], [7.586, 1.343, -17.369], [4.451, 3.204, -16.793], [4.471, 10.792, -16.707], [4.45, 7.026, -16.689], [2.314, 1.31, -16.313], [2.298, 8.851, -16.236], [2.285, 5.129, -16.148], [7.113, 3.238, -15.552], [7.165, 7.135, -15.507], [7.178, 10.794, -15.366], [5.053, 5.295, -14.977], [4.99, 8.857, -14.988], [1.448, 2.984, -14.311], [1.787, 7.084, -14.176], [3.854, 11.332, -14.198], [4.063, 2.956, -14.154], [6.15, 1.36, -13.772], [7.929, 5.433, -13.643], [6.126, 8.428, -12.467], [8.039, 9.989, -12.449], [4.015, 9.835, -12.161], [1.926, 8.491, -12.159], [4.15, 4.316, -11.919], [2.036, 3.007, -11.843], [6.085, 2.765, -11.75], [-0.017, 4.257, -11.593], [6.006, 7.24, -10.161], [8.018, 11.192, -10.236], [1.998, 1.314, -10.092], [2.001, 7.154, -10.056], [4.006, 11.22, -10.086], [6.026, 1.264, -9.904], [4.046, 5.788, -9.953], [7.976, 5.843, -9.806], [2.007, 2.792, -8.075], [6.027, 8.527, -8.052], [2.007, 8.513, -8.02], [6.019, 2.821, -8.011], [0.012, 9.92, -8.077], [4.01, 4.246, -8.038], [4.008, 9.905, -8.01], [0.0, 4.236, -7.973], [8.029, 0.0, -6.022], [6.022, 7.089, -6.022], [8.029, 5.667, -6.022], [6.022, 1.422, -6.022], [4.015, 0.0, -6.022], [2.007, 7.089, -6.022], [4.015, 5.667, -6.022], [2.007, 1.422, -6.022], [6.022, 8.5, -4.015], [6.022, 2.833, -4.015], [2.007, 8.5, -4.015], [2.007, 2.833, -4.015], [8.029, 9.911, -4.015], [8.029, 4.245, -4.015], [4.015, 9.911, -4.015], [4.015, 4.245, -4.015], [8.029, 0.0, -2.007], [6.022, 7.089, -2.007], [8.029, 5.667, -2.007], [6.022, 1.422, -2.007], [4.015, 0.0, -2.007], [2.007, 7.089, -2.007], [4.015, 5.667, -2.007], [2.007, 1.422, -2.007], [6.022, 8.5, 0.0], [6.022, 2.833, 0.0], [2.007, 8.5, 0.0], [2.007, 2.833, 0.0], [8.029, 9.911, 0.0], [8.029, 4.245, 0.0], [4.015, 9.911, 0.0], [4.015, 4.245, 0.0], [8.029, 0.0, 2.007], [6.022, 7.089, 2.007], [8.029, 5.667, 2.007], [6.022, 1.422, 2.007], [4.015, 0.0, 2.007], [2.007, 7.089, 2.007], [4.015, 5.667, 2.007], [2.007, 1.422, 2.007], [6.022, 8.5, 4.015], [6.022, 2.833, 4.015], [2.007, 8.5, 4.015], [2.007, 2.833, 4.015], [8.029, 9.911, 4.015], [8.029, 4.245, 4.015], [4.015, 9.911, 4.015], [4.015, 4.245, 4.015], [8.029, 0.0, 6.022], [6.022, 7.089, 6.022], [8.029, 5.667, 6.022], [6.022, 1.422, 6.022], [4.015, 0.0, 6.022], [2.007, 7.089, 6.022], [4.015, 5.667, 6.022], [2.007, 1.422, 6.022], [8.007, 9.902, 7.991], [4.027, 4.244, 8.025], [3.996, 9.914, 8.05], [8.018, 4.275, 8.078], [1.996, 2.882, 7.966], [1.997, 8.486, 8.035], [5.999, 8.49, 8.038], [6.026, 2.838, 8.037], [-0.026, 11.447, 9.889], [3.985, 5.601, 10.086], [3.958, 11.359, 10.05], [1.981, 1.475, 9.925], [2.02, 7.024, 10.007], [6.025, 6.985, 10.01], [5.957, 1.455, 10.078], [0.012, 5.578, 10.227], [0.155, 9.81, 11.686], [1.889, 2.968, 11.852], [6.014, 8.452, 11.901], [2.175, 8.363, 12.033], [5.894, 2.937, 12.075], [4.1, 10.029, 12.126], [3.879, 4.372, 12.229], [7.912, 4.294, 12.359], [6.572, 10.665, 13.735], [2.115, 1.461, 13.705], [1.273, 10.504, 13.839], [1.233, 7.066, 13.866], [5.755, 1.672, 14.306], [5.67, 8.343, 14.408], [5.747, 5.079, 14.896], [3.76, 10.842, 15.018], [3.673, 3.156, 15.127], [3.563, 6.873, 15.107], [0.441, 5.134, 15.782], [0.426, 1.26, 15.844], [0.45, 8.82, 15.859], [6.395, 3.145, 16.325], [6.425, 6.954, 16.397], [6.329, 10.721, 16.431], [3.24, 8.857, 16.946], [3.178, 5.05, 16.988], [3.245, 1.288, 17.036], [1.722, 3.161, 17.282], [1.772, 10.739, 17.298], [1.783, 6.961, 17.367], [6.742, 8.863, 18.05], [6.724, 1.26, 18.038], [6.79, 5.056, 18.069], [4.562, 10.72, 18.554], [4.594, 3.179, 18.53], [4.588, 6.951, 18.532], [1.314, 1.284, 19.291], [1.33, 5.043, 19.297], [1.335, 8.85, 19.291], [7.201, 10.727, 19.825], [7.206, 3.158, 19.817], [7.202, 6.949, 19.82], [4.131, 1.29, 20.51], [4.12, 5.058, 20.503], [4.125, 8.836, 20.502], [2.666, 10.733, 20.844], [2.659, 3.173, 20.844], [2.664, 6.953, 20.832], [7.626, 1.294, 21.545], [7.635, 5.046, 21.559], [7.616, 8.84, 21.537], [5.463, 10.732, 22.051], [5.467, 3.172, 22.057], [5.461, 6.938, 22.046], [2.203, 1.299, 22.788], [2.238, 5.072, 22.806], [2.207, 8.843, 22.785]]}}], "notes_on_the_results": {"notes": ["the search could add or remove atoms at the chemical potentials given, as if from a reservoir, and the interface energy includes what that gained; had the two crystals been their only source, with pure elements left over or the alloy's proportions shifted, the same cells would give 1.49 J/m², or less if those elements reacted in turn"]}, "run_times": ["structure search with the learned potential PET-MAD, 2 runs (173 to 179 atoms): 468 to 515 s each on 16 vCPUs (Intel Xeon).", "r²SCAN relaxation in our DFT code, 2 runs (173 to 179 atoms): 216 to 233 s each on 16 vCPUs (AMD EPYC).", "r²SCAN single point in our DFT code (173 atoms): 418 s on 60 vCPUs (AMD EPYC).", "r²SCAN single point in our DFT code (179 atoms): 211 s on 16 vCPUs (AMD EPYC)."]}